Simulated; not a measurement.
{"subject": "Diffusion of one Zr adatom on Zr(0001)", "series": ["Adatoms on Zr(0001), in which the adatom changes", "Zr adatoms on metals' close-packed faces, in which the substrate's metal changes", "Metals' own adatoms on metals' close-packed faces, in which the metal changes"], "substrate": "The cell has Zr₆₄ and one adatom, in 12.74 × 12.74 Å at 60°, and is 22.8 Å high. It was cut from the hcp crystal (a = 3.185 Å in PBEsol, and r²SCAN+rVV10's c/a of 1.589), with close-packed rows along x, and its lowest 32 atoms are held. The clean slab was relaxed in each semilocal method, also from one random shake, which found nothing lower by over 0.02 eV. No other reconstruction was tried, whatever the real face does.", "method": {"PBEsol": "Plane-wave PAW in the DFT code, with a cutoff of 420 eV (the middle of a smooth one), 3 × 3 k-points centred on Γ, Gaussian smearing of 0.15 eV extrapolated to zero, and a dipole correction. Spin is collinear, with a free moment. Each site and saddle is converged to 0.03 eV/Å on DFT's own forces, and each saddle's DFT curvature along its path is negative or nearly zero, unless a doubt says otherwise. Forces had an SCF tolerance of 1e-6 eV an atom, which is looser than the default. Each energy had the default, and the program's search for lower electronic states. In a magnetic slab that search keeps the order of the slab's moments.", "r²SCAN+rVV10": "Converged in the same way at its own lattice constant (+1.5%), with a cutoff of 450 eV. PBEsol's points didn't give its barriers, so it had a search of its own, from those paths.", "RPBE": "Converged in the same way at its own lattice constant (+2.4%), with a cutoff of 420 eV. Its points began at PBEsol's, and it had no search of its own for other sites or paths.", "search": "The learned potential PET-MAD-S v1.6.0 and then PET-OMAD-S v1.0.0, corrected to this case's 18 PBEsol points, proposed the structures. From 6 unlike places it found 1 site and traced 2 paths between sites, and 1 exchange with one surface atom, of which DFT followed the lowest if it came within about 0.6 eV of the hops. Every energy here is DFT's, but which sites a saddle joins, and the stability of each point in other directions, rest on that corrected potential.", "left_out": "The energies have no zero-point or thermal part, and no spin–orbit coupling. The cell is neutral, and the surface has no defects but those named."}, "known_errors": ["Against 87 measured barriers on flat faces, mostly of metals, r²SCAN+rVV10's median error is 26% (0.08 eV), more often too high than too low, which misses our mark of 20%. Between cases that share an adatom or a substrate and differ by over 0.1 eV, it has the right order in 169 of 186 pairs, with a mean error of 47% of the mean difference. The measurements have errors too, and those of different laboratories sometimes differ severalfold. On the 67 that all three have, the median errors are 25% in r²SCAN+rVV10, 26% in PBEsol and 19% in RPBE.", "Against 26 measured adsorption energies of metal atoms, nearly all on metals, r²SCAN+rVV10's median error is 26% (0.53 eV; always guessing the measured median gives 15%), and it binds too strongly in 21. That misses our mark of 10%.", "A harder search from other starts, begun on another potential, was made for 24 random cases of this sort. It changed none of 31 barriers by over 0.03 eV, and 2 more had a value in only one of the searches. Rearranged structures are only met by chance, and it met one over 0.1 eV below the usual search's lowest in 1 of those cases. In one its lowest site was 1.6 eV (20%) higher.", "In 15 random cases on flat metals, two more layers with a finer k-mesh and more vacuum changed barriers by a mean of 0.01 eV (2% of their mean size) and at most 0.03 eV, and adsorption energies by a mean of 0.04 eV (1% or less of their mean size) and at most 0.14 eV. In 1 case the larger cell gave no barrier. In one more the two cells' lowest sites were unlike structures, 2.8 eV apart.", "In 11 random cases on flat metals, a wider cell changed barriers by a mean of 0.01 eV (3% of their mean size) and at most 0.07 eV, and adsorption energies by a mean of 0.04 eV (1% of their mean size) and at most 0.11 eV. In one more the two cells' lowest sites were unlike structures, 1.1 eV apart."], "meanings": "An adsorption energy is from the clean slab and the free atom, and is negative where the atom binds. A barrier for hopping is the highest saddle on the lowest route that was found from the adatom's lowest site to a copy of it, less that site's energy. A structure counts as rearranged, and not as a site, if an atom of the slab has left its place, or if the adatom lies over 2 Å below where it would touch the slab from above (by covalent radii).", "doubts": ["Some of these results are doubtful; see the notes after them."], "energies_eV": {"barrier for hopping, in the easiest direction": {"PBEsol": 0.066, "r²SCAN+rVV10": 0.078, "RPBE": 0.028}, "adsorption energy": {"PBEsol": -5.604, "r²SCAN+rVV10": -4.807, "RPBE": -4.522}}, "agreement_between_methods": ["The barrier for hopping spans 0.050 eV among these 3 methods, or 87% of their mean size.", "The adsorption energy spans 1.082 eV among these 3 methods, or 22% of their mean size.", "They agree on the sign of each energy that more than one of them gives."], "rates_per_second": {"about": "At 25, 100, 250 and 400 °C, for crossing one copy of that saddle from the site that its barrier counts from, by transition-state theory with no tunnelling or recrossing. Every method takes PBEsol's prefactors, which treat the adatom alone, on a held slab, as a quantum harmonic oscillator. The prefactors haven't been checked against measurements, and an error of 0.1 eV in a barrier changes a rate 49-fold at 25 °C and 5.6-fold at 400 °C.", "hopping, in the easiest direction": {"prefactor": "1.4e12, 1.4e12, 1.4e12, 1.4e12 (from vibrations of 1.4, 1.8 and 4.7 THz at the site, and 1.7 and 4.8 THz across the saddle)", "note": "The barrier is under 3 kT from 25 °C in PBEsol and RPBE, and from 100 °C in r²SCAN+rVV10. The motion is then no longer by separate hops, and the rate is only a scale.", "PBEsol": "1.1e11, 1.8e11, 3.2e11, 4.5e11", "r²SCAN+rVV10": "6.7e10, 1.2e11, 2.5e11, 3.6e11", "RPBE": "4.7e11, 5.8e11, 7.5e11, 8.6e11", "fastest_over_slowest": "7, 4.7, 3, 2.4"}}, "routes_in_PBEsol": {"barrier for hopping, in the easiest direction": "Routes of this height span the whole plane. On the corrected potential one of them has 2 moves, of 1.6 and 1.6 Å, and advances by (1.6, 2.8) Å."}, "sites_and_saddles_in_PBEsol": {"lowest site": {"place": "0.9 Å from the site atop an atom", "nearest_neighbours_A": "1 Zr at 2.59, 2 Zr at 3.06", "height_over_the_clean_slab's_outermost_atom_A": 1.99, "most_displaced_atom_of_the_slab": "Zr, by 0.42 Å", "adatom's_Hirshfeld_moment_muB": 0.07, "cell's_moment_muB": 0.14, "change_in_the_work_function_eV": -0.39, "atoms_around_the_adatom_A": "Zr 0.00 0.00 0.00; Zr 0.83 0.48 -2.41; Zr -0.79 -2.21 -1.96; Zr -2.31 0.43 -1.96; Zr 2.21 -2.18 -1.83; Zr -0.79 3.02 -1.83"}, "saddle of the hop": {"energy_over_the_lowest_site_eV": 0.066, "place": "0.6 Å from the site atop an atom", "nearest_neighbours_A": "1 Zr at 2.53", "height_over_the_clean_slab's_outermost_atom_A": 1.96, "most_displaced_atom_of_the_slab": "Zr, by 0.49 Å", "adatom's_Hirshfeld_moment_muB": 0.0, "change_in_the_work_function_eV": -0.38, "adatom's_rough_share_of_the_motion_along_the_path": 0.81, "atoms_around_the_adatom_A": "Zr 0.00 0.00 0.00; Zr 0.00 0.64 -2.45; Zr 1.48 -2.06 -1.87; Zr -1.48 -2.06 -1.87; Zr 3.06 0.61 -1.80; Zr -3.06 0.61 -1.80; Zr 1.62 3.34 -1.88; Zr -1.62 3.34 -1.88"}}, "in_the_other_searches": {"r²SCAN+rVV10": {"lowest site": {"place": "0.6 Å from the site atop an atom", "nearest_neighbours_A": "1 Zr at 2.55", "size_of_the_adatom's_moment_muB": 0.86}, "saddle of the easiest hop": {"place": "a bridge", "nearest_neighbours_A": "1 Zr at 2.78, 1 Zr at 2.82, 1 Zr at 3.33", "size_of_the_adatom's_moment_muB": 0.73}}}, "clean_surface": {"work_function_eV": {"PBEsol": 4.28, "r²SCAN+rVV10": 4.06, "RPBE": 4.03}, "top_layer's_d_band_centre_from_the_Fermi_level_eV": {"PBEsol": {"Zr": 1.35}}, "largest_Hirshfeld_moment_of_an_atom_muB": {"PBEsol": 0.0, "r²SCAN+rVV10": 1.06, "RPBE": 0.62}}, "free_atom": {"moment_muB": {"PBEsol": 4.0, "r²SCAN+rVV10": 4.0, "RPBE": 2.0}, "note": "Each is that method's lowest state, while the real atom has 2 unpaired electrons (by ASE's table)."}, "notes_on_the_results": {"doubts": ["For the clean slab, the program warned in RPBE that it couldn't confirm the electronic state as the lowest.", "The clean slab is magnetic in r²SCAN+rVV10 (up to 1.06 μB on an atom) and RPBE (up to 0.62 μB on an atom), but not in PBEsol. That magnetism may be an error of the functional, which its values then carry."]}, "run_times": ["r²SCAN+rVV10 relaxation of a bulk metal in the DFT code (2 atoms): 15 s on 8 vCPUs (AMD EPYC).", "r²SCAN+rVV10 relaxation of a clean slab (64 atoms): 4,417 s on 16 vCPUs (AMD EPYC).", "PBEsol relaxation of a bulk metal in the DFT code (2 atoms): 10 s on 8 vCPUs (AMD EPYC).", "PBEsol relaxation of a clean slab, 2 runs (64 atoms): 70 to 541 s each on 16 vCPUs (AMD EPYC).", "search for sites and paths on the learned potential PET-MAD-S v1.6.0 (65 atoms): 283 s on 8 vCPUs (AMD EPYC).", "PBEsol single points that steer the search in the DFT code, 4 runs (65 atoms): 199 to 596 s each on 16 vCPUs (Intel Xeon, Intel Xeon 6975P-C).", "search for sites and paths on the learned potential PET-OMAD-S v1.0.0, corrected to the DFT points so far, 4 runs (65 atoms): 101 to 556 s each on 8 vCPUs (AMD EPYC).", "PBEsol points that settle a minimum, and its search for lower states, in the DFT code (65 atoms): 1,195 s on 16 vCPUs (AMD EPYC 9755).", "PBEsol points that settle a saddle, and its search for lower states, in the DFT code, 2 runs (65 atoms): 546 to 1,194 s each on 16 vCPUs (AMD EPYC, Intel Xeon).", "PBEsol single point of a clean slab, with the search for lower states, in the DFT code (64 atoms): 431 s on 16 vCPUs (AMD EPYC).", "PBEsol states of a free atom in the DFT code (1 atoms): 100 s on 8 vCPUs (AMD EPYC).", "PBEsol single points for the adatom's vibrations in the DFT code, 2 runs (65 atoms): 252 to 1,296 s each on 16 vCPUs (Intel Xeon 6975P-C, Intel Xeon Platinum 8488C).", "r²SCAN+rVV10 single point of a clean slab, with the search for lower states, in the DFT code (64 atoms): 990 s on 16 vCPUs (AMD EPYC).", "r²SCAN+rVV10 states of a free atom in the DFT code (1 atoms): 291 s on 8 vCPUs (AMD EPYC).", "r²SCAN+rVV10 points that settle a minimum, and its search for lower states, in the DFT code (65 atoms): 2,609 s on 16 vCPUs (Intel Xeon 6975P-C).", "r²SCAN+rVV10 points that settle a saddle, and its search for lower states, in the DFT code, 2 runs (65 atoms): 2,229 to 3,421 s each on 16 vCPUs (Intel Xeon).", "r²SCAN+rVV10 single points that steer the search in the DFT code, 6 runs (65 atoms): 994 to 3,313 s each on 16 vCPUs (AMD EPYC, AMD EPYC 9755, Intel Xeon, Intel Xeon 6975P-C).", "RPBE relaxation of a bulk metal in the DFT code (2 atoms): 9 s on 8 vCPUs (AMD EPYC).", "RPBE relaxation of a clean slab, 2 runs (64 atoms): 153 to 916 s each on 16 vCPUs (Intel Xeon).", "RPBE single point of a clean slab, with the search for lower states, in the DFT code (64 atoms): 1,692 s on 16 vCPUs (Intel Xeon).", "RPBE states of a free atom in the DFT code (1 atoms): 22 s on 8 vCPUs (AMD EPYC).", "RPBE points that settle a minimum, and its search for lower states, in the DFT code (65 atoms): 1,063 s on 16 vCPUs (AMD EPYC).", "RPBE points that settle a saddle, and its search for lower states, in the DFT code, 2 runs (65 atoms): 1,073 to 1,257 s each on 16 vCPUs (Intel Xeon)."]}